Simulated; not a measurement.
{"film": "amorphous InGaZnO₄", "guest": "Hf", "method": "Plane-wave PAW DFT in our DFT code, at Γ, in fixed periodic cells with one added atom of the guest. Many starts were proposed by a learned potential, and r²SCAN found every structure here, with a cutoff of 330 eV, coarse grids and a held total spin. Energies are single points at those structures, with a free spin and the program's search for lower electronic states, in r²SCAN, r²SCAN+rVV10 and PBEsol at 570 eV, and in HSE06 and DD-PBE0 at 510 eV. (The cutoffs are smooth, and the program's warnings quote their upper ends, 10% higher.) Another method may prefer another site, spin or path than r²SCAN's. DD-PBE0 is PBE0 with 1/ε∞ of exact exchange, here 0.25. A full shell with a wide gap was tested for a magnetic state only in r²SCAN. There is no spin–orbit coupling, and no thermal or zero-point term. A cell's highest filled and lowest empty Kohn–Sham levels are given where they lie at the guest, shifted for its images, which can put them outside the gap.", "cells": "The film is modelled by 6 periodic cells, with no surface, which were chosen from 8 for a low energy and a wide gap. First the learned potential PET-MAD-S 1.6 quenched them from the melt at a median rate of about 60 K/ps, with springs to keep hot anions from pairing. r²SCAN, in an earlier build of our DFT code, then aged each by keeping whichever of over 100 local disturbances lowered it, and r²SCAN+rVV10 relaxed it to zero stress. This record uses 3 of them.", "check_against_measurements": "We found no measured energy of solution or charge level to check these against. Ten ions' bonds in silica, two silicate glasses and As₂Se₃ were a mean of 3.7% from those in X-ray absorption, and mostly too long, which missed our mark of 3%. The measured ions have compensating charges nearby, which these lack, and six are in a glass of another composition.", "known_errors": "Cells scatter by a median 0.14 eV, and in 10 trials another seed's first search moved the stablest energy by a mean of 0.15 eV (each about 6% of a typical one), and at worst by 0.65 eV. In cells four times as large, 9 energies at charge +1 moved by a mean of 0.02 eV (about 1%), 16 at +2 by 0.10 eV (2%), and 10 at higher charges by 0.25 eV (5%), and at worst by 0.53 eV. About a tenth of charged sites have a potential that is centred away from the guest, and can be further off. VASP's r²SCAN, at the same structures, differed from 21 energies of solution by a mean of 0.04 eV (1.5%). A search twice as hard found a site over 0.1 eV lower for 16 of 81 charges, and ended that much higher for 3. Real films have rarer and deeper sites, and other defects, than a few small cells do, and their density may differ.", "film_alone": {"atoms_in_a_cell": {"Ga": 15, "In": 15, "O": 60, "Zn": 15}, "density_g_per_cm3": 6.12, "r²SCAN_permittivity_at_Γ_as_a_median_of_three_cells": {"static": 12.6, "optical": 3.97}, "gap_at_Γ_eV": {"r²SCAN": 1.51, "r²SCAN+rVV10": 1.47, "PBEsol": 0.96, "HSE06": 2.66, "DD-PBE0": 3.38}}, "definitions": "An energy of solution is that of moving one atom from its own crystal (hcp Hf, relaxed in each semilocal method on a dense mesh), or from the vacuum, to the lowest site found in a cell. Any electrons go to or from the middle of that method's gap. A real contact sets another Fermi level, and each eV higher adds the charge × 1 eV, so a negative energy needn't mean that the metal dissolves. A charge is the whole cell's, and needn't be the guest's oxidation state. Its images are corrected by Kumagai and Oba's scheme. Charges from 0 to +4 were tried. A learned potential relaxed over 100 starts in a cell, in its voids and its bonds, and at each charge r²SCAN relaxed the lowest few and some others. In cell 1 r²SCAN also started from low sites found there for Cr, Sn and Mn. In cell 2 r²SCAN also started from low sites found there for Zr, Pt and Ti. In cell 3 r²SCAN also started from low sites found there for Ru, Pt and Sn. The guest replaces no atom, so a slow reaction with the film could end lower. A charge has values only if r²SCAN leaves no loose electron, hole or spin in the film in at least half of the cells, though the film's own bonds may take up or give a pair of electrons. A level under 0 or over the gap lies in a band. Two of the film's atoms count as bonded up to 0.33 Å over their covalent radii's sum, unless both are Si, Ge, B or P and they share two or more N, O or C neighbours. A bond is listed as broken or made only if their distance also changes by over 0.5 Å, and a metal's contacts with metals, Si or Ge aren't listed.", "stablest_charge_at_mid-gap": {"r²SCAN": "+4", "r²SCAN+rVV10": "+4", "PBEsol": "+4", "HSE06": "+4", "DD-PBE0": "+4"}, "its_mean_energy_of_solution_eV": {"from_its_crystal": {"r²SCAN": -9.11, "r²SCAN+rVV10": -9.38, "PBEsol": -8.97}, "from_the_free_atom": {"r²SCAN": -15.47, "r²SCAN+rVV10": -16.07, "PBEsol": -16.03, "HSE06": -16.2, "DD-PBE0": -16.34}}, "references'_moments_μB": {"the_free_atom": 2.0}, "methods_agree_on": {"the_sign_from_its_crystal": true, "the_sign_from_the_free_atom": true}, "by_charge": {"+4": {"mean_from_its_crystal_eV": {"r²SCAN": -9.11, "r²SCAN+rVV10": -9.38, "PBEsol": -8.97}, "mean_from_the_free_atom_eV": {"r²SCAN": -15.47, "r²SCAN+rVV10": -16.07, "PBEsol": -16.03, "HSE06": -16.2, "DD-PBE0": -16.34}, "r²SCAN_lowest_sites": {"cell 1": {"from_its_crystal_eV": -9.08, "charge_correction_in_that_eV": 1.73, "film's_bonds_changed": {"broken": {"Ga–O": 20, "In–O": 21, "Zn–O": 27}, "made": {"Ga–O": 18, "In–O": 21, "Zn–O": 21}}, "neighbours_Å": "O 2.08, O 2.10, O 2.13, O 2.13, O 2.19, O 2.33, O 2.37", "guest's_Bader_charge_e": 2.75, "cell's_moment_μB": 0, "atoms_within_3.6_Å_of_the_guest_xyz": "O 1.00 1.29 -1.28; O 0.95 -1.84 0.31; O 1.54 0.84 1.21; O -1.05 -0.45 1.80; O -1.40 1.68 -0.12; O -1.79 -1.24 -0.82; O 0.46 -1.06 -2.07; In -0.98 -2.99 0.45; Ga 1.93 0.17 -2.56; Zn 2.73 1.71 -0.14; Zn -1.88 1.75 -2.01; Ga 1.56 -2.61 -1.47; Ga -0.83 3.40 0.36; In -2.48 0.98 2.31; Ga 2.00 0.41 2.91"}, "cell 2": {"from_its_crystal_eV": -9.53, "charge_correction_in_that_eV": 1.68, "film's_bonds_changed": {"broken": {"Ga–O": 3, "In–O": 6, "Zn–O": 5}, "made": {"Ga–O": 1, "In–O": 9, "Zn–O": 8}}, "neighbours_Å": "O 2.00, O 2.02, O 2.17, O 2.22, O 2.33, O 2.46, O 2.65", "guest's_Bader_charge_e": 2.74, "cell's_moment_μB": 0, "atoms_within_3.6_Å_of_the_guest_xyz": "O 1.34 1.43 0.42; O -1.36 0.86 1.22; O -1.49 -0.30 -1.54; O 1.80 -0.98 0.86; O -0.91 -2.03 0.69; O 0.77 1.09 -2.07; O 1.25 -1.63 -1.69; Ga 1.88 2.40 -1.20; Zn 3.25 0.50 0.73; O -1.12 3.19 -0.34; Zn 1.47 -1.60 2.63; In -2.24 -2.43 -0.89; O -0.18 -0.88 3.35; In 2.49 -0.14 -2.46; Ga -3.24 0.37 -1.37; Zn -1.80 -1.83 2.50"}, "cell 3": {"from_its_crystal_eV": -8.7, "charge_correction_in_that_eV": 2.18, "film's_bonds_changed": {"broken": {"Ga–O": 4, "Zn–O": 8}, "made": {"Ga–O": 2, "Zn–O": 5}}, "neighbours_Å": "O 2.02, O 2.04, O 2.04, O 2.13, O 2.17, O 2.20", "guest's_Bader_charge_e": 2.73, "cell's_moment_μB": 0, "atoms_within_3.6_Å_of_the_guest_xyz": "O -1.10 -1.03 1.36; O 1.70 0.40 1.06; O -1.11 1.70 0.22; O 1.07 0.62 -1.74; O -1.36 -0.53 -1.60; O 0.86 -1.93 -0.59; In 0.63 -1.33 -2.65; Zn 0.43 -1.91 2.33; Ga -0.01 3.23 0.17; In 3.02 1.35 -0.42; Zn -1.66 0.95 -2.93; O 1.78 3.02 0.43; Zn 2.87 -2.07 -0.16; O 0.04 1.84 3.07; Ga -2.97 2.00 -0.16"}}}}, "charges_with_no_value": {"0": "In r²SCAN an electron lies in the film, away from the guest, in most or all of the cells.", "+1": "In r²SCAN an electron lies in the film, away from the guest, in most or all of the cells.", "+2": "In r²SCAN an electron lies in the film, away from the guest, in most or all of the cells.", "+3": "In r²SCAN an electron lies in the film, away from the guest, in most or all of the cells."}, "notes_on_the_results": {"doubts": ["The search found the cell lower at mid-gap at charge +3, which has no value."]}, "run_times": ["the guest's starting places, by geometry alone, 3 runs: 5 to 6 s each on 4 vCPUs (AMD EPYC 9755).", "relaxations with a learned potential, and not DFT, 30 runs (106 atoms): 5 to 24 s each on one shared H100.", "relaxations at each charge, in r²SCAN at the searches' cutoff, in our DFT code, 3 runs (106 atoms): 56 to 90 s each on one H100.", "relaxations at each charge, in r²SCAN at the searches' cutoff, in our DFT code, 6 runs (106 atoms): 2 to 434 s each on 4 vCPUs (AMD EPYC 9755).", "relaxations of the film with the guest taken out, in r²SCAN at the searches' cutoff, in our DFT code, 5 runs (105 atoms): 100 to 382 s each on 4 vCPUs (AMD EPYC 9755).", "single points in r²SCAN, with the search for lower states, in our DFT code, 5 runs (105 atoms): 61 to 132 s each on 8 vCPUs (AMD EPYC 9755).", "single points in r²SCAN, then r²SCAN+rVV10, then PBEsol, with the search for lower states, in our DFT code, 6 runs (105 to 106 atoms): 70 to 266 s each on 8 vCPUs (AMD EPYC, AMD EPYC 9755, Intel Xeon).", "single points in HSE06, then DD-PBE0, with the search for lower states, in our DFT code, 3 runs (105 atoms): 19 to 26 s each on one H200.", "single points in HSE06, then DD-PBE0, with the search for lower states, in our DFT code, 3 runs (106 atoms): 19 to 30 s each on one H100.", "the free atom in r²SCAN, in our DFT code (1 atoms): 132 s on 8 vCPUs (AMD EPYC).", "the free atom in r²SCAN+rVV10, in our DFT code (1 atoms): 177 s on 8 vCPUs (AMD EPYC).", "the free atom in PBEsol, in our DFT code (1 atoms): 54 s on 8 vCPUs (AMD EPYC).", "the free atom in HSE06, in our DFT code (1 atoms): 108 s on 8 vCPUs (AMD EPYC).", "the free atom in DD-PBE0, in our DFT code (1 atoms): 132 s on 8 vCPUs (AMD EPYC 9755).", "the guest's own crystal, relaxed in r²SCAN, in our DFT code (2 atoms): 23 s on 8 vCPUs (AMD EPYC).", "the guest's own crystal, relaxed in r²SCAN+rVV10, in our DFT code (2 atoms): 26 s on 8 vCPUs (AMD EPYC).", "the guest's own crystal, relaxed in PBEsol, in our DFT code (2 atoms): 13 s on 8 vCPUs (AMD EPYC)."]}